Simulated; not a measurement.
{"formula": "Zr2Ga2Al", "space_group": "P4/mbm", "property": "electric field gradients and quadrupole couplings", "method": {"name": "r²SCAN", "program": "dft", "known_error": "In our tests on 74 crystals, 83 quadrupole couplings of various elements lay typically 10% from the measured ones, and within 25% four times in five, though small ones can be far off."}, "notes": ["The gradients are for atoms at rest. Vzz is the tensor's principal value of largest size. A coupling is the size of eQVzz/h, for the isotope's tabulated quadrupole moment Q (Stone, IAEA, INDC(NDS)-0833, 2021)."], "caution": "Some of these results are doubtful; see the notes after them.", "structure": {"cell": {"a": 6.72, "c": 4.049}, "sites": [["Zr", "4g", 0.177, 0.677, 0], ["Ga", "4h", 0.3721, 0.8721, 0.5], ["Al", "2b", 0, 0, 0.5]], "relaxed_in": "r²SCAN", "starting_structure": "a calculated one from the Alexandria database"}, "values": {"sites": {"Zr": {"Vzz_1e21_V_per_m2": -6.2, "asymmetry": 0.83, "isotope": "91Zr", "quadrupole_coupling_size_MHz": 26.4, "highest_NQR_line_MHz": 7.17}, "Ga": {"Vzz_1e21_V_per_m2": -5.04, "asymmetry": 0.42, "isotope": "69Ga", "quadrupole_coupling_size_MHz": 20.8, "highest_NQR_line_MHz": 10.7}, "Al": {"Vzz_1e21_V_per_m2": -0.32, "asymmetry": 0.0, "Vzz_axis": "along c", "isotope": "27Al", "quadrupole_coupling_size_MHz": 1.13, "highest_NQR_line_MHz": 0.338}}}, "ground_state": {"method": "r²SCAN", "program": "dft", "energy_above_hull_meV_per_atom": 39, "magnetic_order": "none"}, "notes_on_the_results": {"notes": ["By Löwdin's projections, Al's p orbital along the axis of Vzz holds 0.85 electrons, and the two across it 0.71 each on average. These counts move charge from anions to cations, so they compare only between sites with like neighbours, and to about 0.03 electron. In our tests an imbalance of under 0.2 electron followed the gradient poorly.", "At Zr and Ga, a coarser mesh of k-points may change the gradient by up to a quarter, or by 0.04 × 10²¹ V/m² where it is small.", "Where the asymmetry is near 1, Vzz's sign and axis say little.", "The remaining notes are on the crystal's structure and ground state.", "The crystal lies 39 meV per atom above another structure of this formula, one built by analogy with a form of Hf₂Ga₂Al, in space group Fdd2."]}, "run_times": {"this_property": ["r²SCAN single point with electric field gradients (10 atoms, 2,106 k-points): 6 s on 16 vCPUs (AMD EPYC).", "r²SCAN single point with electric field gradients (10 atoms, 980 k-points): 19 s on 4 vCPUs (Intel Xeon).", "r²SCAN single point (10 atoms, 504 k-points): 28 s on 4 vCPUs (Intel Xeon).", "Together these used 4.7 vCPU-minutes."]}}